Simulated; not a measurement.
{"formula": "SrPoO3", "space_group": "P2_1/c", "property": "orbital make-up of the electronic states", "method": {"name": "r²SCAN, with Löwdin's projections of the states", "program": "our DFT code", "known_error": "In our tests on 61 crystals, our DFT code and VASP agreed within 0.05 eV on a centre and 1 point on a share nine times in ten, but another choice of orbitals often changes a share by 10 to 60% of itself, and typically moves a centre by 0.1 eV, or by 0.3 for an early metal's d and 0.7 for a metal's p."}, "notes": ["Our DFT code projects the states on free atoms' orbitals, made orthogonal by Löwdin's method, and our own script averages over energy, so counts and shares are approximate.", "A shell's centre is the mean energy of the middle 80% of its filled states, over all its element's atoms, and its marks are the means around their 10% and 90% points. Its count includes its share of the bonds, so a formally empty shell has one too.", "What a shell has below the lowest energy that is counted, as in the 2s bands of N, O and F, is left out, so its count can be short.", "Energies are from the valence-band top, and states are counted down to −12 eV. A shell may have gaps between its marks, so its centre is a mean and needn't be a level. Weight in a distant band can pull a mark far out, and the centre too.", "The shares of the highest filled and the lowest empty state are means over any states that are degenerate with them. Those within 0.3 eV can differ, since a flatter band nearby can outweigh that state.", "The rest of the states lies in shells that aren't named, such as most elements' outer s, or in no orbital, as between the atoms. Most metals' empty p shells aren't projected on, so their neighbours' counts and shares take in part of that weight.", "The empty d shell of Sr is projected on for the shares, and not for the counts.", "The d shell of Sr is wide enough to take in part of the neighbours' states, so its weight in the filled states can be too high.", "These states are calculated without spin–orbit coupling, which would split Po 6p.", "The remaining notes are on the crystal's structure and ground state.", "Nearly all the compounds of Po from which the hull is built are copies of like elements' compounds, so a missing competing phase is likelier than usual.", "Without spin–orbit coupling, the gap in r²SCAN of a compound of Pb, Bi or Po can be far wider than the real one, as it is in PbTe and Bi₂Te₃.", "With spin–orbit coupling a gap in r²SCAN is usually too narrow, so it needn't be nearer the real one than the gap without."], "structure": {"cell": {"a": 6.877, "b": 7.143, "c": 8.421, "beta": 122.65}, "sites": [["Sr", "4e", 0.1167, 0.121, 0.3578], ["Po", "4e", 0.391, 0.6801, 0.5923], ["O", "4e", 0.0775, 0.698, 0.9687], ["O", "4e", 0.2513, 0.0363, 0.9129], ["O", "4e", 0.4121, 0.5718, 0.8206]], "relaxed_in": "r²SCAN", "starting_structure": "a guess, made by putting other elements into another crystal's structure, with its cell estimated from like compounds, by learned potentials and a fit to DFT's volumes"}, "values": {"filled_shells": {"Po 6p": {"electrons_per_atom": 1.9, "centre_eV": -3.74, "lower_mark_eV": -4.7, "upper_mark_eV": -1.9}, "O 2p": {"electrons_per_atom": 5.1, "centre_eV": -1.87, "lower_mark_eV": -4.1, "upper_mark_eV": -0.6}}, "shares_within_0.3_eV_of_the_valence_band_top_percent": {"O 2p": 81, "Po 6p": 6, "Sr 4d": 2, "the rest": 12}, "shares_within_0.3_eV_of_the_conduction_band_bottom_percent": {"Po 6p": 47, "O 2p": 21, "Sr 4d": 13, "the rest": 19}, "shares_of_the_highest_filled_state_percent": {"O 2p": 82, "Po 6p": 6, "Sr 4d": 1, "the rest": 11}, "shares_of_the_lowest_empty_state_percent": {"Po 6p": 35, "O 2p": 18, "Sr 4d": 16, "the rest": 31}}, "ground_state": {"method": "r²SCAN", "program": "our DFT code", "energy_above_hull_meV_per_atom": 0, "magnetic_order": "none"}, "run_times": {"this_property": ["Our DFT code, r²SCAN single point with density of states, 2 runs (20 atoms, 4×4×4 k-mesh, 576-point k-mesh for the density of states): 64 to 70 s each on 16 vCPUs (Intel Xeon).", "Of these, the runs added for the analysis of the shells (methods run: r²SCAN) used 17 vCPU-minutes.", "Of these, the runs added for the analysis of the band edges (methods run: r²SCAN) used 19 vCPU-minutes.", "A calculation may also rest on runs that weren't added for it."]}}